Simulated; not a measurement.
{"formula": "Ni8Sn", "space_group": "I4/mmm", "property": "optical response and colour of a metal", "method": {"name": "r²SCAN", "program": "dft", "known_error": "In our tests on 21 metals, its reflectance near 633 nm missed the measured one by 4 percentage points in the median, but by 19 to 28 in copper, TiN and AuAl₂, and in an earlier test by 38 in VN."}, "notes": ["The spectrum is that of independent particles, without local fields or spin–orbit coupling. The free electrons' damping isn't calculated, but taken as 0.1 eV. The transitions between bands are smeared by 0.1 eV, and their lifetimes, which would smooth peaks and dips, are left out.", "A reflectance is a flat surface's at normal incidence, and the colour is that of its mirror reflection in daylight. They and ε are means over polarisations. The film is free-standing and has that mean ε, and the sunlight is AM1.5G. The sphere is far smaller than the wavelength, and a value for a range is a mean over photon energy.", "These are the figures of the magnetic order that is given, and can change much with that order. The plasma energy and colour can be far off if the moments are false.", "The lowest plasmon is taken as the first energy at which ε₁ rises through zero with an ε₂ under 2, or under 5 if that zero is sharp. The strongest peak of energy loss can lie far higher. Over 8 eV ε₁ often grazes zero, so the plasmon can be many eV wide, and another zero could have counted. Its energy hasn't been tested against measurement.", "The remaining notes are on the crystal's structure and ground state.", "r²SCAN can give a metal moments that are too large, or that the real one lacks, and can choose the wrong order."], "values": {"unscreened_plasma_energy_of_free_electrons_eV": 5.24, "polarisation_of_plasmon_and_onset": "none, as they are those of the mean ε", "lowest_plasmon_eV": 12.21, "interband_onset_eV": null, "reflectance_percent": {"450 nm": 59, "550 nm": 64, "633 nm": 67, "650 nm": 68}, "permittivity_at_633_nm": {"ε1": -12, "ε2": 19}, "interband_ε2": {"0.5 eV": 86, "0.75 eV": 42, "1 eV": 37, "1.25 eV": 33, "1.5 eV": 28, "2 eV": 18, "3 eV": 10, "5 eV": 6.9}, "plasmonic_quality_−ε1/ε2_at_633_nm": 0.62, "colour_CIELAB": {"L*": 84, "a*": 0, "b*": 4, "C*": 4}, "sunlight_absorbed_by_an_opaque_piece_percent": 31, "daylight_through_a_10_nm_film_percent": 24, "width_of_hyperbolic_range_eV": 0.0, "absorption_of_a_small_sphere_in_water_um2_per_um3": {"400 to 700 nm": 18, "700 to 1350 nm": 3.9}, "mean_interband_ε2_from_800_to_2500_nm": 41}, "structure": {"cell": {"a": 7.576, "c": 3.593}, "sites": [["Ni", "8h", 0.3264, 0.3264, 0], ["Ni", "8i", 0.3412, 0, 0], ["Sn", "2a", 0, 0, 0]], "relaxed_in": "r²SCAN", "starting_structure": "a calculated one from the Alexandria database"}, "ground_state": {"method": "r²SCAN", "program": "dft", "energy_above_hull_meV_per_atom": 54, "magnetic_order": "ferromagnetic"}, "notes_on_the_results": {"notes": ["The free electrons' plasma energy is 5.24 eV (5.2 across c and 5.3 along c). The mean ε₁ first rises through zero at 4.38 eV, but with an ε₂ of 4.9 that is too damped to count as a plasmon. With such a loss a zero counts only if its width is under a fifth of its energy, and this one's width is 2.00 eV. The lowest zero that is sharp, or has little loss, is the plasmon at 12.21 eV.", "Up to 8 eV, the mean ε₂ of the transitions between bands has a local peak of 8.0 at 5.8 eV. It is already over 1 at 0.3 eV, the lowest energy that is looked at, so no onset is given. A clear window, in which it stays under 1 just above the plasmon, is looked for only where the plasmon lies under 5 eV.", "At 633 nm, depending on the polarisation, it reflects 66% across c and 68% along c, a contrast of 2 points.", "Between 0.5 and 5 eV, a small sphere of it in water absorbs with its most prominent peak at 4.00 eV, where its cross-section for each volume is 76 μm² per μm³ and ε is −2.2 + 5.2i for the polarisation that absorbs most. The sphere's plasmon needs ε₁ near −3.5 and a small ε₂.", "From 5.70 eV to 5.80 eV, ε₁ is negative for one polarisation and positive for another, and that is the widest of several such stretches. But to count as hyperbolic it has to be larger in size than ε₂ in both, and no such range is 0.05 eV wide. Within that stretch it comes nearest at 5.74 eV, where ε is −0.36 + 8.1i across c and 0.29 + 7.8i along c."]}, "run_times": {"this_property": ["r²SCAN single point with independent-particle optics (9 atoms, 1,029 k-points, 157 bands, k·p interpolation between the k-points, spin-polarised): 3.8 min on 4 vCPUs (AMD EPYC)."]}}